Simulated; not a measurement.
{"formula": "LaScCu2Ga2", "space_group": "P-3m1", "property": "relaxed structure and formation energy", "method": {"name": "r²SCAN", "program": "dft", "known_error": "On alloys and other crystals with few anions or none in our tests, it missed measured formation enthalpies by 0.05 eV per atom and volumes by 1.5% on average. Its competing phases and elements may have used any of our builds. Put on one zero, their energies agreed within 0.13 meV per atom in nine of ten, but about one magnetic run in fifty ended in another state."}, "notes": ["A learned potential took the relaxation's first steps, and DFT finished it. No distortion of lower symmetry was looked for, except any that an order of spins or orbitals brings, so the crystal may be unstable against one.", "The hull is built from a list of measured and predicted phases of these elements, in the same method. Most of those were relaxed by a learned potential and then loosely by DFT, which in a few left the potential's cell as it was.", "In our tests the cohesive energies of 22 transition metals missed by 0.4 eV per atom on average, and a compound carries its elements' errors in proportion.", "The states at the Fermi level are averaged over about 0.1 eV.", "The formation energy is relative to double hcp La, hcp Sc (ferromagnetic in r²SCAN, unlike the real metal; the moments lower that metal by about 40 meV per Sc atom), fcc Cu and α-Ga.", "Our list of phases has no other structure of this formula, so none was compared."], "structure": {"cell": {"a": 4.305, "c": 7.202}, "sites": [["La", "1a", 0, 0, 0], ["Sc", "1b", 0, 0, 0.5], ["Cu", "2d", "1/3", "2/3", 0.3149], ["Ga", "2d", "1/3", "2/3", 0.7012]], "relaxed_in": "r²SCAN", "before_relaxation": {"source": "a calculated one from the Alexandria database", "space_group": "P-3m1", "cell": {"a": 4.335, "c": 7.228}, "sites": [["La", "1a", 0, 0, 0], ["Sc", "1b", 0, 0, 0.5], ["Cu", "2d", "1/3", "2/3", 0.3118], ["Ga", "2d", "1/3", "2/3", 0.704]]}}, "values": {"formation_energy_eV_per_atom": -0.559, "energy_above_hull_meV_per_atom": 0, "cohesive_energy_eV_per_atom": 4.13, "band_gap_eV": 0.0, "states_at_fermi_level_per_eV_per_atom": 0.45, "unenhanced_sommerfeld_coefficient_mJ_per_K2_per_mol_of_atoms": 1.06, "density_g_per_cm3": 6.47, "volume_Å3_per_atom": 19.27, "magnetic_order": "none", "dimensions_of_bonding": 3, "is_polar": false, "nearest_neighbours_Å": {"Cu–Ga": 2.49, "Sc–Cu": 2.82, "La–Ga": 3.29}, "neighbours": {"La": "6 Ga at 3.29 Å, 6 Cu at 3.36 Å and 2 Sc at 3.60 Å", "Sc": "6 Cu at 2.82 Å, 6 Ga at 2.88 Å and 2 La at 3.60 Å", "Cu": "4 Ga (3 at 2.49 and 1 at 2.78 Å), 3 Sc at 2.82 Å and 3 La at 3.36 Å", "Ga": "4 Cu (3 at 2.49 and 1 at 2.78 Å), 3 Sc at 2.88 Å and 3 La at 3.29 Å"}, "shortest_distances_of_other_pairs_Å": {"Cu–Cu": 3.65, "Ga–Ga": 3.82}, "lowest_mixture_of_other_formulas": [{"formula": "La2Ga3", "space_group": "Cmcm", "share_of_atoms": 0.333, "formation_energy_eV_per_atom": -0.768, "structure_is_from": "Alexandria"}, {"formula": "Sc2Cu7", "space_group": "C2/m", "share_of_atoms": 0.3, "formation_energy_eV_per_atom": -0.219, "structure_is_from": "our own calculations"}, {"formula": "ScCuGa", "space_group": "Imm2", "share_of_atoms": 0.3, "formation_energy_eV_per_atom": -0.561, "structure_is_from": "Alexandria"}, {"formula": "LaGa", "space_group": "Cmcm", "share_of_atoms": 0.067, "formation_energy_eV_per_atom": -0.69, "structure_is_from": "the Materials Project"}], "energy_above_that_mixture_meV_per_atom": -23}, "notes_on_the_results": {"notes": ["The relaxed crystal is itself among the listed phases, one from Alexandria.", "No lower state came from starting with parallel or opposed spins."]}, "run_times": {"relaxation_and_ground_state": ["The learned potential PET-MAD, first guess at the structure, which DFT may not use (6 atoms): 15 s on 4 vCPUs (AMD EPYC).", "r²SCAN single point, 9 runs: from 7 s (6 atoms, 320 k-points, light settings) to 22 s (12 atoms, 192 k-points, spin-polarised, light settings) on 4 vCPUs (AMD EPYC), summing to 1.7 min.", "r²SCAN single point, 2 runs (12 atoms, spin-polarised, light settings): 14 s (160 k-points) and 21 s (256 k-points) on 16 vCPUs (AMD EPYC).", "r²SCAN relaxation (6 atoms, 450 k-points, 5 steps): 17 s on 4 vCPUs (AMD EPYC).", "r²SCAN single point with band energies (6 atoms, 450 k-points, bands at 237 k-points): 21 s on 4 vCPUs (AMD EPYC).", "Together these used 20 vCPU-minutes."]}}